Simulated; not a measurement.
{"formula": "Cu2CdSiTe2S2", "space_group": "C2", "property": "band gap under pressure", "method": {"name": "r²SCAN, from cells of slightly less and more volume with the shape and atoms relaxed, at 0 K", "program": "dft", "known_error": "In our tests of r²SCAN on nine mostly stiff crystals without moments, the gap's dE/d ln V was on average 1.0 eV from the measured one and its dE/dP 7 meV per GPa, though a soft crystal's error per GPa can be many times that."}, "notes": ["The slopes leave out spin–orbit coupling, which can change them.", "The remaining notes are on the crystal's structure and ground state.", "r²SCAN puts Cu's and Ag's filled d levels too high, so such a compound's gap is typically 0.6 to 1.1 eV too narrow, and can close."], "structure": {"cell": {"a": 12.281, "b": 5.805, "c": 5.792, "beta": 115.89}, "sites": [["Cu", "4c", 0.25, 0, 0.3014], ["Cd", "2a", 0, 0.4802, 0], ["Si", "2b", 0, 0.0436, 0.5], ["Te", "4c", 0.1387, 0.7884, 0.8628], ["S", "4c", 0.126, 0.2372, 0.4034]], "relaxed_in": "r²SCAN", "starting_structure": "a calculated one from the Open Quantum Materials Database"}, "values": {"gap_slope_with_pressure_meV_per_GPa": 55.8, "gap_slope_with_log_volume_eV": -3.63, "least_direct_gap_slope_with_log_volume_eV": -3.63, "hydrostatic_bulk_modulus_GPa": 65.1}, "ground_state": {"method": "r²SCAN", "program": "dft", "energy_above_hull_meV_per_atom": 58, "band_gap_eV": 0.98, "band_gap_with_spin_orbit_eV": 0.94, "magnetic_order": "none"}, "notes_on_the_results": {"notes": ["With 2% less and more volume (steps of 0.02 in ln V), and the shape and atoms relaxed, the pressure changes by +1.36 and −1.24 GPa, which is a bulk modulus of 65.1 GPa. Each 1% of volume changes a by 0.36%, b by 0.30% and c by 0.33%, and the angles too.", "The r²SCAN gap changes by +72 meV when squeezed and by −74 meV when stretched, so dE/d ln V is −3.63 eV and dE/dP is 55.8 meV per GPa.", "The gap stays direct, so the least direct gap has nearly the same slope."]}, "run_times": {"this_property": ["r²SCAN relaxation in a fixed cell, 7 runs (8 atoms, 216 k-points): from 12 s (1 step) to 60 s (5 steps) on 16 vCPUs (AMD EPYC), summing to 3.2 min.", "r²SCAN single point with band energies, 3 runs (8 atoms, bands at 64 k-points): from 26 s (60 k-points) to 34 s (135 k-points) on 4 vCPUs (AMD EPYC), summing to 93 s.", "Together these used 58 vCPU-minutes."]}}